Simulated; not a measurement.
{"formula": "YSb", "space_group": "Fm-3m", "property": "a first look at the mean thermal expansion and, from orthorhombic up, each axis's", "method": {"name": "quasi-harmonic phonons in a learned potential, starting from the crystal as relaxed in r²SCAN+rVV10", "program": "the learned potential PET-OMAD", "settings": {"potential": "PET-OMAD"}, "run_in": "PET-OMAD", "by_quantity": ["bulk modulus: PET-OMAD, Reuss's bound at 300 K, on a structure that the potential relaxed and DFT didn't", "Grüneisen parameter, linear thermal expansion: PET-OMAD, quasi-harmonic to first order, on a structure that the potential relaxed and DFT didn't, at 300 K", "heat capacity: PET-OMAD, quasi-harmonic to first order, at constant pressure, on a structure that the potential relaxed and DFT didn't, at 300 K", "mean linear thermal expansion: PET-OMAD, quasi-harmonic to first order, on a structure that the potential relaxed and DFT didn't"], "in_general": "The potential, not DFT, relaxes the crystal, whose phonons are calculated with it pulled and pushed. Grüneisen's relation gives the expansion, at the volume of 0 K. A potential's phonons can change erratically with strain. Which axis expands most is often wrong. The potential gives the forces and stresses. Our own scripts relax the crystal and take its compliance and force constants by finite differences, phonopy interpolates those, and the scripts sum over the modes.", "caveats": ["This first-order formula was chosen here over the full quasi-harmonic one because it matched measured expansions better, and this crystal may have been among those compared."]}, "structure": {"cell": {"a": 6.184}, "sites": [["Y", "4a", 0, 0, 0], ["Sb", "4b", 0.5, 0.5, 0.5]], "relaxed_in": "r²SCAN+rVV10", "starting_structure": "a measured one from the Crystallography Open Database"}, "values": {"mean_linear_thermal_expansion_at_300_K_by_a_learned_potential_in_10⁻⁶/K": 11.4, "mean_linear_thermal_expansion_from_300_to_1000_K_by_a_learned_potential_in_10⁻⁶/K": 11.7, "mean_Grüneisen_parameter_at_300_K_by_a_learned_potential": 1.5, "thermal_pressure_coefficient_at_300_K_by_a_learned_potential_in_MPa/K": 2.1, "Reuss_bulk_modulus_at_300_K_by_a_learned_potential_in_GPa": "59.9 (and 62.5 at 0 K without vibrations)", "heat_capacity_at_constant_pressure_at_300_K_by_a_learned_potential_in_J/(K·mol_of_atoms)": 24.5, "thermal_expansion_along_a_at_300_K_by_a_learned_potential_in_10⁻⁶/K": 11.4, "thermal_expansion_along_b_at_300_K_by_a_learned_potential_in_10⁻⁶/K": 11.4, "thermal_expansion_along_c_at_300_K_by_a_learned_potential_in_10⁻⁶/K": 11.4}, "notes_on_the_results": {"notes": ["Thermal expansion, quasi-harmonic to first order, in the learned potential PET-OMAD, which learned PBEsol. The potential itself relaxed the crystal, to 28.58 Å³ per atom, and every value here is for that structure, which DFT didn't relax. The phonons are on a dense mesh, with the crystal pulled and pushed a little. It leaves out electrons, spins, defects, melting and other changes of phase, and any anharmonicity beyond the modes' shift with strain.", "At 300 K the mean linear coefficient is 11.4 × 10⁻⁶/K. The mean coefficient is 8.5 at 100 K, 10.8 at 200 K, 11.6 at 400 K, 11.6 at 500 K, 11.7 at 700 K, 11.8 at 1000 K and 11.8 at 1300 K, and averages 11.7 from 300 to 1000 K. The modes and the stiffness are kept as at 0 K, so a real crystal's coefficient usually rises further when hot.", "At 300 K the coefficient is the mean Grüneisen parameter, 1.50, times the heat capacity, 1.40 J/(K cm³), over three times the bulk modulus, 61.7 GPa by Reuss's bound, all at the volume that zero-point motion gives at 0 K. The first two multiply to the thermal pressure coefficient, by which the pressure rises at fixed volume: 2.10 MPa/K.", "The lowest third of the modes, at 73 cm⁻¹ on average and with 57% of their kinetic energy on Sb, have a Grüneisen parameter of 0.75, and add 1.9 × 10⁻⁶/K to the mean coefficient. For the middle third (130 cm⁻¹, 56% on Sb) those are 1.80 and 4.5, and for the highest (165 cm⁻¹, 64% on Y) 1.98 and 4.9.", "Zero-point motion changes the static crystal's volume by +0.35%, and warming to 300 K by a further +0.75%. That takes the bulk modulus from the static crystal's 62.5 GPa to 59.9. The heat capacity at 300 K is 24.2 J/(K·mol of atoms) at constant volume, and 24.5 at constant pressure."]}, "run_times": {"this_calculation": ["The learned potential PET-OMAD, relaxation (2 atoms): 11 s on 4 vCPUs (AMD EPYC).", "The learned potential PET-OMAD, relaxation, and quasi-harmonic phonons in supercells (2-atom unit cell): 33 s on 4 vCPUs (AMD EPYC).", "Together these used 2.9 vCPU-minutes."]}}